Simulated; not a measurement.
{"formula": "Sr8Mn3N9", "space_group": "P2_1/c", "property": "a calculation that gave no result", "of": {"calculation": "magnetocrystalline anisotropy", "settings": {"functional": "r2SCAN", "self-consistent": false}}, "method": {"name": "magnetocrystalline anisotropy, for the crystal as relaxed in r²SCAN", "program": "dft"}, "notes": ["The remaining notes are on the crystal's structure and ground state.", "r²SCAN can choose the wrong magnetic order, or give one to a crystal that really has none."], "caution": "The crystal's structure or ground state is in some doubt; see the notes after the results.", "structure": {"cell": {"a": 7.545, "b": 10.633, "c": 18.863, "beta": 106.42}, "sites": [["Sr", "4e", 0.0116, 0.1202, 0.1463], ["Sr", "4e", 0.0725, 0.6216, 0.1431], ["Sr", "4e", 0.1921, 0.1288, 0.5507], ["Sr", "4e", 0.2171, 0.878, 0.0669], ["Sr", "4e", 0.2529, 0.6318, 0.7706], ["Sr", "4e", 0.274, 0.1262, 0.7805], ["Sr", "4e", 0.4778, 0.627, 0.4172], ["Sr", "4e", 0.4795, 0.1252, 0.4237], ["Mn", "4e", 0.2028, 0.1286, 0.9374], ["Mn", "4e", 0.2027, 0.6209, 0.9308], ["Mn", "4e", 0.4573, 0.6268, 0.2529], ["N", "4e", 0.0036, 0.6268, 0.8522], ["N", "4e", 0.0253, 0.1391, 0.8535], ["N", "4e", 0.1501, 0.1264, 0.0183], ["N", "4e", 0.1715, 0.6193, 0.0192], ["N", "4e", 0.256, 0.616, 0.2829], ["N", "4e", 0.3499, 0.0553, 0.197], ["N", "4e", 0.4254, 0.7297, 0.1831], ["N", "4e", 0.421, 0.1193, 0.9326], ["N", "4e", 0.4285, 0.6241, 0.9227]], "relaxed_in": "r²SCAN", "starting_structure": "a measured one from the Crystallography Open Database"}, "ground_state": {"method": "r²SCAN", "program": "dft", "energy_above_hull_meV_per_atom": 4, "magnetic_order": "antiferromagnetic"}, "notes_on_the_results": {"notes": ["The anisotropy is not settled, since the spins' response to spin–orbit coupling comes out unstable. An unstable response may be the method's fault, or the calculated collinear order may be no minimum.", "The remaining notes are on the crystal's structure and ground state.", "Calculated moments can open a gap as narrow as this crystal's in one that is really a metal, as r²SCAN's do in TaSe₂, though a real gap may also be wider."]}, "run_times": {"this_calculation": ["r²SCAN single point with force-theorem magnetic anisotropy, stopped by an error, 3 runs (160 atoms, 9 k-points, spin-polarised): 27 to 89 min each on 32 vCPUs, summing to 2.4 h."]}}